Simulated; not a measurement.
{"formula": "RuIr3", "space_group": "I4/mmm", "property": "Bader charges", "method": {"name": "r²SCAN, with Bader's analysis of the density", "program": "our DFT code", "known_error": "In our tests on over 100 crystals, our DFT code's and VASP's mean charges of an element differed by 0.01 e in the median, and by about 0.3 e at most, in perchlorates, where our DFT code's match a calculation with all the electrons."}, "notes": ["A Bader charge is not an oxidation state: in a salt it's usually smaller, and in an alloy it also counts how the atoms share the space.", "Our own script averages the atoms' charges, and gives any maximum of the density on a bond between two like atoms of a non-metal or metalloid to those atoms.", "Electrons between the atoms, as in an electride, count as an atom's unless the density has a maximum there.", "The values leave out spin–orbit coupling."], "structure": {"cell": {"a": 3.826, "c": 7.658}, "sites": [["Ru", "2a", 0, 0, 0], ["Ir", "2b", 0, 0, 0.5], ["Ir", "4d", 0, 0.5, 0.25]], "relaxed_in": "r²SCAN", "starting_structure": "a calculated one from the Materials Project"}, "values": {"mean_charges_e": {"Ru": 0.35, "Ir": -0.12}, "mean_basin_volumes_Å3": {"Ru": 12.5, "Ir": 14.5}}, "ground_state": {"method": "r²SCAN", "program": "our DFT code", "energy_above_hull_meV_per_atom": 4, "magnetic_order": "none"}, "run_times": {"this_property": ["Our DFT code, r²SCAN single point with Bader charges (4 atoms, 3,456 k-points): 16 s on 4 vCPUs (AMD EPYC)."]}}